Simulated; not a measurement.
{"material": "amorphous SiO₂/largely crystalline HfO₂ with an oxide layer of 75% P and 25% Ge", "family": "dipole layers between amorphous silica and largely crystalline hafnia", "design": {"dopant": "P", "codopant": "Ge", "share": 25}, "added_cations_1e14_per_cm2": {"Ge": 1.81, "P": 5.44}, "method": "Learned potentials made this structure. NEP89 quenched the two films, and PET-MAD relaxed them, and then, with every mass set to 25 u, melted the middle of the stack at 5000 K, held it at 3200 K for 4.5 ps, cooled it to 1400 K in 9 ps and then to 100 K, and relaxed it. r²SCAN at 500 eV (PAW, Γ point, dipole correction) then relaxed it for up to 12 steps, towards 0.12 eV/Å. Atoms tagged 0 stayed where the potentials put them, and those tagged 2 moved as one body. The undoped stacks' and crystalline oxides' values were calculated beforehand in the DFT code, with the same PAW files. A threshold shift is the vacuum step of a blank, which is the same stack with a layer of HfO₂, less this stack's. In trials with P alone, no chain of bonds joined the silica to the hafnia in 3 of 16 cells. The shift of such a cell is that of two separate faces with the oxide between them, and not of a bonded gate stack.", "check_against_measurements": "This method missed its check: for six elements, differences between mean shifts were 0.32 V off, where 0.25 was allowed and predicting no change gives 0.44. That supports a large change's direction, and not its size. The other quantities are unchecked. No measured shift was compared for Ge. No measured shift was compared for P.", "limits": "There is no silicon channel, gate metal or fixed charge, and the layer was put at the interface by hand. The potentials have no explicit long-range electrostatics. PET-MAD's energies favour large dipoles more than r²SCAN's do, so it probably exaggerates differences between layers. The slab's free faces can set its gap. The melt's height is fixed by an assumed volume for each oxide, which the added thickness mostly repeats.", "note": "This is one small glass. Its step scatters from glass to glass by 0.6 to 1.2 V, depending on the layer, so only the mean of many is a prediction. A state's shares are as the DFT code divides it among the atoms, and another division would give other shares.", "zero_of_the_shifts": "The blank only adds HfO₂ to HfO₂, which should shift nothing, yet its vacuum step lies 0.26 ± 0.05 V from that of the stack with no layer, for an unknown cause. So the zero of these shifts is unsure by about that much, and those from the blank were mostly more negative than the measured ones. This layer's mean shift is negative from the blank and positive from the stack with no layer, so the calculation doesn't show which way it moves a threshold.", "threshold_shift_of_all_cells_V": {"mean": -0.185, "standard_error": 0.107, "cells": 119, "mean_from_the_stack_with_no_layer": 0.08}, "r2SCAN": {"vacuum_step_hafnia_less_silica_eV": -2.699, "slab_gap_eV": 3.309, "highest_filled_state_shares": {"O": 0.96, "Si": 0.04, "Hf": 0.0, "Ge": 0.0, "P": 0.0}, "lowest_empty_state_shares": {"O": 0.43, "Si": 0.0, "Hf": 0.49, "Ge": 0.07, "P": 0.01}, "threshold_shift_V": 1.237, "largest_force_left_eV_per_angstrom": 0.052, "dopants": {"Ge": {"effective_coordination_number": 4.4, "oxygen_bond_angstrom": 1.789, "share_of_its_oxygens_on_Si": 0.0, "share_of_its_oxygens_on_Hf": 0.78}, "P": {"effective_coordination_number": 3.88, "oxygen_bond_angstrom": 1.536, "share_of_its_oxygens_on_Si": 0.05, "share_of_its_oxygens_on_Hf": 0.67}}, "Si_O_Si_bridges": 48, "oxygens_on_one_Si": 1, "O_O_bonds": 0}, "structure_from_the_learned_potentials": {"cell_angstrom": [10.5, 10.5, 30.0], "elements": "O Si O O O O O O O O O O O Si Si Si O O Si Si O O O O Si Si O Si Si O Si O Si O O O O Si O Si Si O O O Si O O O O O Si O O O O O O O Si O Si O Si O O Si Si Si Si O O O Hf O O Hf Hf O O O O O O O O O O O O Hf O O O Hf O Hf O O O O O O Hf O Hf O O Hf Hf Hf O O Hf O O O Hf Hf O O O O Hf O Hf Hf O Hf O Hf O Hf O O Hf Hf O O O Hf O O O Hf O Ge Ge O O O O O O O O O O O O O P O P O O P O P P O P", "tags": "011001110001000011001101111100011001001110000010100101100001111000110011111211222221112122211112112122211122112122221122112121221122211222111212111111111111111111111111111", "positions_angstrom": [[9.02, 7.674, 6.041], [7.938, 8.003, 12.091], [3.824, 1.124, 17.97], [6.569, 7.898, 8.651], [5.704, 0.952, 7.693], [3.094, 7.163, 10.788], [6.994, 6.743, 12.488], [2.56, 1.789, 9.649], [7.184, 9.766, 6.103], [5.627, 4.313, 5.475], [6.888, 3.154, 7.36], [1.213, 3.04, 11.551], [9.786, 10.264, 6.001], [10.114, 6.482, 6.379], [3.222, 9.884, 6.321], [6.782, 3.162, 5.732], [9.432, 7.754, 12.734], [1.58, 6.929, 12.915], [4.653, 4.762, 6.741], [9.652, 3.538, 6.016], [5.621, 6.112, 10.331], [0.51, 7.335, 10.549], [3.261, 10.345, 7.873], [5.814, 2.782, 9.733], [5.751, 5.845, 11.924], [1.867, 6.698, 9.861], [2.244, 9.809, 10.174], [0.179, 6.892, 12.107], [9.175, 4.836, 8.638], [6.327, 1.685, 5.241], [5.993, 0.391, 6.169], [7.094, 10.272, 9.954], [3.212, 9.985, 11.508], [0.166, 2.249, 5.874], [3.303, 5.57, 6.316], [10.351, 5.294, 12.112], [5.41, 5.811, 7.707], [2.508, 6.942, 6.733], [4.772, 10.122, 11.063], [5.553, 2.882, 11.335], [7.673, 8.9, 9.296], [2.224, 7.022, 8.326], [3.272, 8.268, 6.241], [9.987, 6.098, 7.971], [8.67, 9.215, 6.532], [1.891, 0.118, 5.7], [8.283, 8.027, 10.508], [4.352, 3.371, 7.577], [6.29, 1.524, 11.917], [10.084, 5.055, 5.569], [0.534, 0.724, 6.404], [9.74, 4.136, 9.972], [1.067, 7.062, 6.022], [2.65, 0.875, 12.161], [6.1, 4.24, 12.048], [8.748, 9.251, 8.153], [8.274, 3.358, 5.16], [9.363, 3.619, 7.599], [5.638, 2.512, 8.166], [3.945, 2.992, 11.556], [6.324, 10.469, 11.382], [4.406, 6.301, 12.737], [0.5, 4.364, 10.949], [4.597, 10.316, 5.601], [0.81, 0.624, 8.033], [6.348, 6.304, 8.907], [2.567, 2.213, 11.23], [3.102, 7.257, 12.439], [2.168, 0.381, 8.923], [7.698, 5.417, 8.902], [7.113, 9.415, 12.396], [1.668, 5.087, 10.065], [2.172, 4.823, 20.695], [3.015, 7.108, 15.003], [7.2, 8.87, 21.171], [2.009, 0.782, 24.407], [1.566, 10.283, 20.738], [7.895, 4.144, 18.653], [3.758, 7.181, 24.839], [3.758, 9.988, 24.78], [7.257, 9.99, 24.788], [7.26, 1.932, 24.838], [3.759, 4.739, 24.785], [3.549, 0.45, 20.863], [5.318, 6.209, 18.753], [3.91, 6.017, 20.831], [8.999, 4.786, 22.831], [2.211, 9.153, 19.184], [9.007, 7.507, 23.024], [9.008, 0.785, 24.41], [5.507, 10.034, 22.826], [5.333, 9.147, 18.891], [5.376, 3.841, 18.917], [5.482, 10.035, 20.811], [0.145, 8.741, 21.204], [2.009, 6.033, 24.412], [9.814, 6.241, 19.934], [1.622, 5.219, 16.822], [8.998, 10.034, 22.826], [9.171, 6.008, 16.834], [7.256, 4.741, 24.793], [5.508, 4.785, 22.831], [5.51, 0.784, 24.411], [4.063, 4.79, 16.937], [5.809, 5.193, 20.786], [4.027, 8.593, 21.128], [3.758, 1.929, 24.838], [0.259, 3.37, 23.312], [0.08, 2.047, 18.741], [3.716, 2.052, 19.722], [2.006, 4.781, 22.829], [0.382, 3.934, 21.237], [3.76, 8.619, 23.309], [2.009, 2.255, 23.02], [5.509, 7.506, 23.026], [2.006, 10.03, 22.824], [3.617, 7.556, 19.417], [9.058, 4.466, 20.501], [0.256, 9.989, 24.777], [0.259, 7.181, 24.838], [10.484, 0.02, 19.327], [5.651, 1.518, 20.266], [0.259, 8.618, 23.308], [1.31, 8.037, 16.79], [7.259, 3.375, 23.315], [8.901, 8.013, 20.274], [7.26, 7.183, 24.84], [3.759, 3.37, 23.311], [1.653, 1.742, 19.999], [7.208, 2.226, 19.253], [0.26, 1.93, 24.837], [9.007, 6.035, 24.415], [5.511, 2.257, 23.026], [7.137, 3.576, 21.062], [0.265, 6.233, 18.05], [5.51, 6.034, 24.416], [9.009, 2.258, 23.024], [0.257, 4.739, 24.783], [7.474, 6.183, 20.739], [3.0, 0.897, 16.302], [3.682, 3.522, 21.159], [2.009, 7.504, 23.022], [1.169, 0.469, 17.165], [7.258, 8.624, 23.312], [3.238, 8.868, 12.666], [0.798, 9.424, 18.039], [8.136, 4.692, 17.014], [2.501, 2.945, 16.282], [9.078, 1.751, 17.293], [2.642, 3.764, 18.68], [9.072, 2.26, 20.004], [3.082, 9.491, 15.84], [10.105, 8.179, 18.487], [7.575, 1.166, 15.338], [5.034, 0.978, 15.461], [10.003, 1.74, 14.881], [7.334, 0.088, 19.088], [10.47, 4.131, 18.657], [6.541, 9.929, 16.799], [1.939, 6.368, 19.363], [2.817, 7.991, 16.153], [6.384, 5.056, 16.757], [5.316, 4.981, 17.847], [3.67, 7.621, 17.381], [6.38, 1.936, 17.36], [6.744, 9.411, 18.296], [8.369, 3.521, 15.718], [8.902, 2.039, 15.777], [2.611, 4.16, 17.175], [7.613, 8.208, 18.432], [6.31, 0.932, 16.236]]}, "structure_after_r2SCAN": {"cell_angstrom": [10.5, 10.5, 30.0], "elements": "O Si O O O O O O O O O O O Si Si Si O O Si Si O O O O Si Si O Si Si O Si O Si O O O O Si O Si Si O O O Si O O O O O Si O O O O O O O Si O Si O Si O O Si Si Si Si O O O Hf O O Hf Hf O O O O O O O O O O O O Hf O O O Hf O Hf O O O O O O Hf O Hf O O Hf Hf Hf O O Hf O O O Hf Hf O O O O Hf O Hf Hf O Hf O Hf O Hf O O Hf Hf O O O Hf O O O Hf O Ge Ge O O O O O O O O O O O O O P O P O O P O P P O P", "tags": "011001110001000011001101111100011001001110000010100101100001111000110011111211222221112122211112112122211122112122221122112121221122211222111212111111111111111111111111111", "positions_angstrom": [[9.02, 7.674, 6.041], [7.925, 7.991, 12.075], [4.278, 1.36, 17.322], [6.569, 7.898, 8.651], [5.704, 0.952, 7.693], [3.07, 7.2, 10.878], [6.984, 6.729, 12.472], [2.591, 1.783, 9.649], [7.184, 9.766, 6.103], [5.627, 4.313, 5.475], [6.888, 3.154, 7.36], [1.245, 3.054, 11.544], [9.786, 10.264, 6.001], [10.114, 6.482, 6.379], [3.222, 9.884, 6.321], [6.782, 3.162, 5.732], [9.408, 7.748, 12.738], [1.541, 7.024, 12.977], [4.653, 4.762, 6.741], [9.652, 3.538, 6.016], [5.613, 6.092, 10.312], [0.515, 7.34, 10.557], [3.261, 10.345, 7.873], [5.823, 2.767, 9.73], [5.763, 5.803, 11.888], [1.904, 6.726, 9.889], [2.213, 9.821, 10.176], [0.184, 6.915, 12.112], [9.175, 4.836, 8.638], [6.327, 1.685, 5.241], [5.993, 0.391, 6.169], [7.118, 10.273, 9.942], [3.226, 9.995, 11.463], [0.166, 2.249, 5.874], [3.303, 5.57, 6.316], [10.405, 5.304, 12.131], [5.41, 5.811, 7.707], [2.508, 6.942, 6.733], [4.775, 10.146, 10.992], [5.581, 2.867, 11.324], [7.676, 8.894, 9.288], [2.224, 7.022, 8.326], [3.272, 8.268, 6.241], [9.987, 6.098, 7.971], [8.67, 9.215, 6.532], [1.891, 0.118, 5.7], [8.281, 8.015, 10.501], [4.352, 3.371, 7.577], [6.303, 1.506, 11.909], [10.084, 5.055, 5.569], [0.534, 0.724, 6.404], [9.758, 4.165, 9.981], [1.067, 7.062, 6.022], [2.694, 0.891, 12.165], [6.165, 4.211, 12.03], [8.748, 9.251, 8.153], [8.274, 3.358, 5.16], [9.363, 3.619, 7.599], [5.638, 2.512, 8.166], [3.976, 2.998, 11.565], [6.325, 10.462, 11.347], [4.398, 6.177, 12.653], [0.53, 4.385, 10.943], [4.597, 10.316, 5.601], [0.81, 0.624, 8.033], [6.348, 6.304, 8.907], [2.594, 2.229, 11.219], [3.134, 7.276, 12.588], [2.168, 0.381, 8.923], [7.698, 5.417, 8.902], [7.086, 9.398, 12.38], [1.696, 5.11, 10.072], [2.7, 5.012, 20.083], [3.421, 7.3, 14.472], [7.74, 9.084, 20.565], [2.549, 0.99, 23.797], [2.117, 10.503, 20.13], [8.464, 4.323, 18.006], [4.298, 7.388, 24.228], [4.298, 10.196, 24.169], [7.797, 10.197, 24.177], [7.8, 2.139, 24.227], [4.299, 4.946, 24.174], [4.098, 0.659, 20.235], [5.823, 6.398, 18.126], [4.443, 6.21, 20.228], [9.539, 4.993, 22.221], [2.735, 9.359, 18.575], [9.548, 7.714, 22.413], [9.548, 0.992, 23.799], [6.047, 10.241, 22.216], [5.847, 9.332, 18.288], [5.94, 4.03, 18.289], [6.018, 10.24, 20.196], [0.682, 8.941, 20.595], [2.549, 6.24, 23.801], [10.306, 6.434, 19.307], [2.208, 5.488, 16.268], [9.538, 10.241, 22.215], [9.721, 6.195, 16.225], [7.797, 4.948, 24.182], [6.048, 4.992, 22.22], [6.05, 0.991, 23.801], [4.627, 4.93, 16.296], [6.335, 5.368, 20.169], [4.551, 8.802, 20.526], [4.299, 2.136, 24.227], [0.8, 3.577, 22.701], [0.641, 2.249, 18.101], [4.283, 2.261, 19.095], [2.546, 4.988, 22.219], [0.914, 4.134, 20.634], [4.301, 8.826, 22.698], [2.55, 2.462, 22.41], [6.049, 7.713, 22.416], [2.546, 10.237, 22.214], [4.132, 7.743, 18.837], [9.593, 4.645, 19.883], [0.797, 10.196, 24.167], [0.8, 7.388, 24.227], [11.014, 0.244, 18.754], [6.208, 1.708, 19.63], [0.799, 8.825, 22.697], [1.795, 8.256, 16.228], [7.799, 3.582, 22.704], [9.421, 8.213, 19.666], [7.8, 7.39, 24.23], [4.3, 3.577, 22.701], [2.21, 1.963, 19.374], [7.783, 2.403, 18.601], [0.801, 2.137, 24.226], [9.548, 6.243, 23.804], [6.051, 2.464, 22.415], [7.684, 3.765, 20.445], [0.785, 6.451, 17.447], [6.05, 6.242, 23.805], [9.549, 2.465, 22.413], [0.798, 4.947, 24.172], [7.976, 6.383, 20.132], [3.474, 1.126, 15.646], [4.235, 3.722, 20.551], [2.549, 7.711, 22.412], [1.663, 0.684, 16.573], [7.798, 8.831, 22.701], [3.274, 8.919, 12.634], [1.293, 9.652, 17.466], [8.675, 4.882, 16.36], [2.939, 3.163, 15.72], [9.539, 1.947, 16.732], [3.229, 4.011, 18.096], [9.634, 2.461, 19.383], [3.609, 9.682, 15.324], [10.608, 8.4, 17.904], [8.068, 1.335, 14.743], [5.513, 1.162, 14.854], [10.526, 1.854, 14.356], [7.873, 0.258, 18.45], [11.059, 4.33, 18.056], [7.011, 10.104, 16.184], [2.433, 6.593, 18.82], [3.284, 8.214, 15.624], [6.936, 5.277, 16.142], [5.863, 5.172, 17.221], [4.152, 7.745, 16.786], [6.858, 2.107, 16.756], [7.256, 9.586, 17.672], [8.884, 3.68, 15.096], [9.396, 2.194, 15.196], [3.152, 4.383, 16.587], [8.113, 8.376, 17.796], [6.792, 1.108, 15.626]]}, "run_times": ["melt and quench of 2 cells with the learned potential PET-MAD, 64 runs (171 atoms): 2,592 to 8,457 s each on 4 vCPUs (AMD EPYC, Intel Xeon).", "r²SCAN relaxation, 127 runs (171 atoms): 116 to 1,870 s each on 16 vCPUs (AMD EPYC, Intel Xeon).", "HSE06 single point, 4 runs (171 atoms): 499 to 594 s each on 16 vCPUs (AMD EPYC)."]}